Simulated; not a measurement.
{"series": "Permittivity and gap: Ruddlesden–Popper Sr₂MO₄, as a (001) film at +2% biaxial strain", "what_changes": "M", "about": "These values are gathered from the members' own records, and the series may have further members that aren't given here. A pair of members is compared in the methods that have both. The methods disagree on it if two put it in opposite orders, each by more than any stated margin, and it's otherwise too close to tell if one is within that margin. Signs are counted likewise. A percentage is null where the mean size is within the margin. Agreement between methods doesn't show that they're right.", "quantities": [{"quantity": "1000 over the static permittivity normal to the film", "methods_and_checks": [{"for": ["Hf", "Zr"], "about": "DFT in VASP at 0 K, in small ordered cells, from structures that the learned potential PET-MAD proposed. Each functional has its own relaxations. A ferroelectric cell's permittivity is that of one frozen domain. So a dopant or strain that makes it more polar can lower it here, and yet raise it at room temperature, by bringing the Curie point nearer. No such permittivity has a check against measurements. Of the checks against measurements that bear on such cells, r²SCAN+rVV10 passed 2 and missed 1, as the members' records say."}, {"for": ["Ti"], "about": "DFT in VASP at 0 K, in small ordered cells, from structures that the learned potential PET-MAD proposed. Each functional has its own relaxations. A ferroelectric cell's permittivity is that of one frozen domain. So a dopant or strain that makes it more polar can lower it here, and yet raise it at room temperature, by bringing the Curie point nearer. No such permittivity has a check against measurements. Of the checks against measurements that bear on such cells, r²SCAN+rVV10 passed 2 and missed 3, as the members' records say."}], "agreement": {"margin": 0.7, "all methods": {"on_each_pair's_order": {"agree": 3, "disagree": 0}}}}, {"quantity": "1000 over the mean static permittivity"}, {"quantity": "the permittivity between fields of ±1 MV/cm normal to the film", "methods_and_checks": [{"for": ["Hf", "Zr"], "about": "DFT in VASP at 0 K, in small ordered cells, from structures that the learned potential PET-MAD proposed. Each functional has its own relaxations. For such cells it has no check against measurements."}, {"for": ["Ti"], "about": "DFT in VASP at 0 K, in small ordered cells, from structures that the learned potential PET-MAD proposed. Each functional has its own relaxations. Of the checks against measurements that bear on such cells, r²SCAN+rVV10 passed none and missed 1, as the members' records say."}], "agreement": {"margin": 0.5, "all methods": {"on_each_pair's_order": {"agree": 3, "disagree": 0}}}}, {"quantity": "the gap, in eV", "methods_and_checks": ["DFT in VASP at 0 K, in small ordered cells, from structures that the learned potential PET-MAD proposed. Each functional has its own relaxations, but for the hybrids and any G₀W₀, which are on the r²SCAN+rVV10 structures. Of the checks against measurements that bear on such cells, HSE06 passed 1 and missed none, as the members' records say."], "agreement": {"margin": 0.02, "all methods": {"on_each_pair's_order": {"agree": 3, "disagree": 0}}}}]}